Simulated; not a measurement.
{"formula": "TlAgI2", "space_group": "I4/mcm", "property": "quasiparticle band gap", "method": {"name": "G₀W₀ from r²SCAN with the DFT code's correction for the incomplete basis, without phonons or spin–orbit coupling, but for the values that name the coupling", "program": "The DFT code, with the basis correction from", "known_error": "In our tests on 29 compounds of Ag, G₀W₀ from r²SCAN with the basis correction and the self-energy's diagonal alone missed 16 measured band gaps by 0.2 eV on average (by 7% in the median) and by 0.4 at worst, and was too wide in 4 and too narrow in 12. It lay from 0.27 eV below to 0.70 eV above the 13 measured optical gaps, which excitons can lower, and differed from them by 9% in the median. Spin–orbit coupling was included in those tests. In our tests on nine simple compounds of Tl, Pb or Bi, with an extrapolated basis, G₀W₀ from r²SCAN was 0.3 eV too wide on average with spin–orbit coupling."}, "notes": ["For the gap with spin–orbit coupling, each band edge is moved as the coupling moves it in r²SCAN.", "Excitons absorb light below this gap: in our calculations on halides by 0.1 eV in a network with a narrow gap, as in PbI₂, and by 0.5 to 2.3 eV where the gap is wide or the complexes are separate, as in NaCl, LiF and Cs₂TiBr₆.", "Coordinates of k are in the reciprocal axes of the conventional cell."], "structure": {"cell": {"a": 8.285, "c": 7.673}, "sites": [["Tl", "4a", 0, 0, 0.25], ["Ag", "4b", 0, 0.5, 0.25], ["I", "8h", 0.1821, 0.6821, 0]], "relaxed_in": "r²SCAN+rVV10", "starting_structure": "a measured one from the Crystallography Open Database"}, "values": {"band_gap_eV": 2.8, "gap_type": "direct", "valence_top_at": "zone-boundary point k = (1, 0, 0)", "conduction_bottom_at": "zone-boundary point k = (1, 0, 0)", "least_direct_gap_eV": 2.8, "numerical_error_eV": 0.25, "quasiparticle_weight_at_valence_top": 0.79, "quasiparticle_weight_at_conduction_bottom": 0.81, "gap_between_the_same_states_in_r²SCAN_eV": 1.8, "gap_between_the_same_states_with_bare_exchange_eV": 6.8, "band_gap_with_spin_orbit_eV": 2.47, "least_direct_gap_with_spin_orbit_eV": 2.47}, "ground_state": {"method": "r²SCAN+rVV10", "program": "dft", "energy_above_hull_meV_per_atom": 0, "band_gap_eV": 1.76, "band_gap_with_spin_orbit_eV": 1.45, "magnetic_order": "none"}, "notes_on_the_results": {"notes": ["G₀W₀ starts from r²SCAN without rVV10, whose gap on this structure is 1.80 eV.", "On 32 k-points, with the screening and the empty bands cut off at 100 eV, G₀W₀'s gap is an unconverged 2.49 eV between the final edge states. Extrapolating the mesh, from 8 and 32 points, changes that by 0.00 eV. The DFT code's own correction for the incomplete basis, taken from two further runs on that finer mesh, one without it and one with it and with the program's own choice of bands and screening cutoff, changes it by +0.31 eV. The numerical error is about ±0.25 eV, mostly from the basis. The basis's share of that error isn't measured for this crystal, but is taken as 40% of the correction, and at least 0.25 eV.", "The compact d levels of Ag converge very slowly with the basis in GW, so where they form a band edge, the gap rests on the DFT code's correction for that basis, and may be off by a few tenths of an eV.", "As is usual, this G₀W₀ takes only the self-energy's diagonal, and linearises the quasiparticle equation. The weights Z are from the runs without the basis correction.", "The DFT code gives the quasiparticle levels and their correction for the basis, and our own scripts extrapolate them in k-points and interpolate them onto a denser mesh of k-points.", "The remaining notes are on the crystal's structure and ground state.", "An estimate puts this formula's other structure higher. It rests on a stored DFT result in the DFT code's r²SCAN, shifted by a fit to the scale of the DFT code's r²SCAN+rVV10. Only the shift depends on a structure that a learned potential relaxed."]}, "run_times": {"this_property": ["G₀W₀@r²SCAN quasiparticle energies with their ground state (8 atoms, 2×2×2 k-mesh, 664 bands, 100 eV screening cutoff): 19 s on 4 vCPUs (AMD EPYC).", "G₀W₀@r²SCAN quasiparticle energies with their ground state (8 atoms, 32 k-points, 664 bands, 100 eV screening cutoff): 17 s on 16 vCPUs (Intel Xeon).", "r²SCAN+rVV10 single point with band energies (8 atoms, 32 k-points, bands at 3 k-points): 6 s on 4 vCPUs (Intel Xeon 6975P-C).", "G₀W₀@r²SCAN quasiparticle energies without the basis correction, with their ground state (8 atoms, 32 k-points, 664 bands, 100 eV screening cutoff): 3.0 min on 4 vCPUs (Intel Xeon).", "G₀W₀@r²SCAN quasiparticle energies with the basis correction, with their ground state (8 atoms, 32 k-points, 405 bands, 100 eV screening cutoff): 2.4 min on 4 vCPUs (Intel Xeon).", "r²SCAN single point, 2 runs (8 atoms): 7 s (32 k-points) and 9 s (192 k-points) on 4 vCPUs (AMD EPYC).", "r²SCAN single point with band energies, 2 runs (8 atoms, 32 k-points): 5 s (bands at 3 k-points) and 7 s (bands at 36 k-points) on 4 vCPUs (AMD EPYC).", "r²SCAN+SOC single point with band energies (8 atoms, 32 k-points, with a search for the band edges over many further k-points): 20 s on 4 vCPUs (Intel Xeon 6975P-C).", "Together these used 31 vCPU-minutes."]}}